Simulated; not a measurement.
{"formula": "Sb2AsS2", "space_group": "C2/m", "property": "Mössbauer parameters", "of": {"nucleus": "121Sb"}, "method": {"name": "r²SCAN+rVV10", "program": "dft", "known_error": "In our tests its isomer shifts missed 16 measured ones by 0.5 mm/s on average, and its quadrupole couplings missed 83 measured ones of various elements, three of them Sb's, by 10% in the median."}, "notes": ["The parameters are for atoms at rest. The coupling is eQVzz, for a tabulated quadrupole moment Q of −543 mb (Stone, IAEA, INDC(NDS)-0833, 2021). A site's number counts its element's sites in the structure's order.", "The isomer shift is against InSb, from the density at the nucleus by a straight line that is fitted to measured shifts. In our tests that line put InSb itself at +0.47 mm/s, and not at zero. How well it ranks similar crystals hasn't been tested.", "Spin–orbit coupling is left out, which can move the gradients at and beside Sb. In our tests it moved some heavy elements' by next to nothing, and Bi's in Bi₂Se₃ by over half.", "Where the asymmetry is near 1, the signs and Vzz's axis say little."], "caution": "The crystal's structure or ground state is in some doubt; see the notes after the results.", "values": {"sites": {"Sb1": {"isomer_shift_mm_per_s": -3.76, "quadrupole_coupling_mm_per_s": -12.11, "Vzz_1e21_V_per_m2": 27.6, "asymmetry": 0.81, "Vzz_axis": "at 19° to its shortest bond (to S)"}, "Sb2": {"isomer_shift_mm_per_s": -6.16, "quadrupole_coupling_mm_per_s": 9.95, "Vzz_1e21_V_per_m2": -22.7, "asymmetry": 0.03, "Vzz_axis": "along a (towards a neighbouring S)"}}, "mean_isomer_shift_mm_per_s": -4.96}, "structure": {"cell": {"a": 10.886, "b": 3.95, "c": 12.747, "beta": 116.44}, "sites": [["Sb", "4i", 0.0499, 0, 0.3301], ["Sb", "4i", 0.1909, 0, 0.1011], ["As", "4i", 0.3949, 0, 0.5117], ["S", "4i", 0.2037, 0, 0.7369], ["S", "4i", 0.3996, 0, 0.0747]], "relaxed_in": "r²SCAN+rVV10", "starting_structure": "a measured one from the Crystallography Open Database"}, "ground_state": {"method": "r²SCAN+rVV10", "program": "dft", "energy_above_hull_meV_per_atom": 0, "magnetic_order": "none"}, "notes_on_the_results": {"notes": ["By Löwdin's projections, Sb1's valence shell holds 1.80 s and 2.74 p electrons, of which the p orbital along the axis of Vzz holds 0.73 electrons, and the two across it 1.00 each on average; Sb2's valence shell holds 1.86 s and 2.38 p electrons, of which the p orbital along the axis of Vzz holds 0.88 electrons, and the two across it 0.75 each on average. These counts move charge from anions to cations, so they compare only between sites with like neighbours, and to about 0.03 electron. They can explain a change of tens of percent in a gradient, but no smaller one. In a few test crystals an s electron was worth about −19 mm/s of shift, and a p electron +1.", "The remaining notes are on the crystal's structure and ground state.", "In r²SCAN+rVV10, a gap as narrow as this crystal's is often half the real one, or less."]}, "run_times": {"this_property": ["r²SCAN+rVV10 single point with electric field gradients (10 atoms, 180 k-points): 11 s on 16 vCPUs (AMD EPYC).", "r²SCAN+rVV10 single point (10 atoms, 180 k-points): 13 s on 16 vCPUs (AMD EPYC).", "Together these used 6.4 vCPU-minutes."]}}